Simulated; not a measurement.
{"formula": "CsLa3F10", "space_group": "Fm-3m", "property": "refractive index and optical absorption", "method": {"name": "r²SCAN by independent particles, moved to HSE06's gap, without excitons, local fields, phonons or spin–orbit coupling", "program": "dft", "known_error": "In our tests on 54 crystals with direct gaps over 1.2 eV, it missed the refractive index measured below the gap by 3% on average, while Abbe numbers were about a quarter too high, and absorption near the edge was often only half the measured."}, "notes": ["r²SCAN misplaces the f levels of La, so the transitions from or to them are unreliable.", "The onsets rest on HSE06's gap, which is too narrow in such halides, and leave out excitons, which lower a real edge and so take back part of that error. In our tests on five, that gap lay from 1.5 eV under the measured edge of absorption to 0.3 above it.", "The remaining notes are on the crystal's structure and ground state.", "The gap of a halide in r²SCAN is typically 25 to 35% too narrow, by our tests."], "structure": {"cell": {"a": 12.403}, "sites": [["Cs", "8c", 0.25, 0.25, 0.25], ["La", "24e", 0.2602, 0, 0], ["F", "32f", 0.3903, 0.3903, 0.3903], ["F", "48h", 0, 0.1652, 0.1652]], "relaxed_in": "r²SCAN", "starting_structure": "a calculated one from the Alexandria database"}, "values": {"refractive_index_at_long_wavelengths": 1.54, "electronic_permittivity": 2.38, "refractive_index_at_589_nm": 1.55, "abbe_number": 90, "onset_of_direct_absorption_at_1_per_μm_eV": 9.11, "onset_above_band_gap_eV": 0.22, "onset_of_direct_absorption_at_10_per_μm_eV": 9.3, "direct_absorption_at_589_nm_per_μm": 0, "efficiency_of_an_ideal_solar_cell_0.5_μm_thick_by_direct_absorption_percent": 0.0}, "ground_state": {"method": "r²SCAN", "program": "dft", "energy_above_hull_meV_per_atom": 12, "magnetic_order": "none"}, "notes_on_the_results": {"notes": ["Every transition is moved up by 1.77 eV, which makes the least direct gap 8.92 eV, as in HSE06. The band gap in HSE06 is 8.89 eV, and without phonons nothing is absorbed between the two.", "The transition across r²SCAN's least direct gap, at Γ, is forbidden or nearly so: its Kane energy 2|p|²/m is under 0.01 eV. The first transition at that point whose mean Kane energy is 1 eV or more lies 0.55 eV higher.", "Up to 16 eV, the mean ε₂, smoothed by 0.1 eV, has peaks of 1.5 at 9.6 eV, 3.9 at 12.3 eV and 3.8 at 13.3 eV."]}, "run_times": {"this_property": ["HSE06 single point with band energies (28 atoms, 16 k-points, bands at 2 k-points): 29 s on 16 vCPUs (Intel Xeon).", "r²SCAN single point with independent-particle optics (28 atoms, 4×4×4 k-mesh, 294 bands, k·p interpolation between the k-points): 4.7 min on 4 vCPUs (Intel Xeon).", "r²SCAN single point with independent-particle optics (28 atoms, 4×4×4 k-mesh, 1 k-point for the optics, 142 empty bands): 71 s on 4 vCPUs (Intel Xeon).", "Together these used 31 vCPU-minutes."]}}